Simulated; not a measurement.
{"formula": "CrThS3", "space_group": "Pnma", "property": "surface energy and band edges", "of": {"face": "(0 0 1)", "terminations": ["Th, with 2 S at 0.80 Å beneath it as cut", "S, with 2 Cr at 0.84 Å beneath it as cut"]}, "method": {"name": "r²SCAN on a slab, with HSE06 for the band edges that are marked so", "program": "dft", "known_error": "Magnets with a gap are untested, and on ten faces of other crystals ionisation energies were on average 0.8 eV too low in r²SCAN and 0.4 eV off in HSE06, and up to 1.7 and 1.1 too low."}, "notes": ["The slab was started in the crystal's magnetic order, and no other was tried at the face.", "The moments are sizes, for each element's outermost atoms, however deep those lie. Each is within a sphere whose radius is about 0.4 of its atom's shortest bond, so a change in that bond at the face changes the value by that alone.", "The cut isn't flat, but goes round some atoms.", "The cut breaks 12.0 Th–S (2.81 to 3.10 Å) and 6.0 Cr–S (2.43 to 2.79 Å) bonds per nm², for the two new faces together.", "The slab's two sides differ, so its energy and stress are their means, and any pair of numbers is in the order of the terminations.", "The slab's atoms weren't shaken in DFT, so any distortion that orders the orbitals at the face may have been missed. In our tests with a U on six faces whose ions have a choice of orbitals, shaking lowered two surface energies, by 12 and 23%.", "The slab is bare and stoichiometric. A learned potential (PET-OMat) chose its cut and starting positions, from which r²SCAN relaxed it, with its middle held. A reconstruction may have been missed.", "The values leave out spin–orbit coupling.", "The remaining notes are on the crystal's structure and ground state.", "r²SCAN can choose the wrong magnetic order, or give one to a crystal that really has none."], "caution": "The crystal's structure or ground state is in some doubt; see the notes after the results.", "structure": {"cell": {"a": 7.478, "b": 8.921, "c": 6.239}, "sites": [["Cr", "4a", 0, 0, 0], ["Th", "4c", 0.1166, 0.25, 0.452], ["S", "4c", 0.4599, 0.25, 0.6352], ["S", "8d", 0.1673, 0.5567, 0.6757]], "relaxed_in": "r²SCAN", "starting_structure": "a calculated one from the Materials Project", "slab": {"atoms": 120, "thickness_A": 18.7, "surface_cell": {"a": 8.92, "b": 14.96, "gamma": 90.0}}}, "values": {"mean_surface_energy_J_per_m2": 0.88, "ionisation_energy_eV": [3.79, 4.13], "electron_affinity_eV": [3.16, 3.51], "ionisation_energy_hse06_eV": [4.63, 4.71], "electron_affinity_hse06_eV": [2.63, 2.71], "mean_tensile_surface_stress_averaged_over_directions_N_per_m": 0.0, "outer_atoms_move_out_from_slab_middle_A": [{"Th": -0.81}, {"S": -0.24}], "moment_within_spheres_of_topmost_atoms_μB": [{"Cr": 3.15}, {"Cr": 3.3}], "their_moment_within_spheres_in_the_crystal_μB": [{"Cr": 3.26}, {"Cr": 3.26}]}, "ground_state": {"method": "r²SCAN", "program": "dft", "energy_above_hull_meV_per_atom": 0, "magnetic_order": "antiferromagnetic"}, "notes_on_the_results": {"notes": ["Another cut of this face gives 0.9 J/m², as the mean of its two sides.", "The remaining notes are on the crystal's structure and ground state.", "In its magnetic order, a distortion shifts atoms by up to 0.03 Å, which is averaged out in the structure that is given.", "Without a U, the gap in r²SCAN of a compound with moments on an open d shell can be several times too narrow."]}, "run_times": {"this_property": ["The learned potential PET-OMat, first guess at the structure, which DFT may not use (40 atoms): 13 s on 4 vCPUs (AMD EPYC).", "The learned potential PET-OMat, screening and relaxations of candidate slabs, 5 runs: from 61 s (at most 96 atoms, 1 face) to 6.2 min (at most 200 atoms, 8 faces) on 16 vCPUs (AMD EPYC), summing to 15 min.", "r²SCAN relaxation in a fixed cell, 9 runs (spin-polarised, cell with vacuum): from 96 s (40 atoms, 12 k-points, 7 steps) to 7.1 min (120 atoms, 6 k-points, 6 steps) on 16 vCPUs, summing to 39 min.", "r²SCAN relaxation in a fixed cell (160 atoms, 9 k-points, spin-polarised, cell with vacuum, 6 steps): 14 min on 32 vCPUs (AMD EPYC).", "r²SCAN single point, 22 runs (spin-polarised): from 27 s (40 atoms, 6 k-points, cell with vacuum) to 8.8 min (160 atoms, 9 k-points, cell with vacuum) on 16 vCPUs (AMD EPYC), summing to 49 min.", "r²SCAN single point (120 atoms, 28 k-points, spin-polarised, cell with vacuum): 6.8 min on 32 vCPUs (AMD EPYC).", "r²SCAN single point with band energies, 7 runs (spin-polarised): from 19 s (40 atoms, 18 k-points, bands at 1 k-point) to 19 min (160 atoms, 9 k-points, bands at 14 k-points, cell with vacuum) on 16 vCPUs (AMD EPYC), summing to 52 min.", "HSE06 single point with band energies (40 atoms, 8 k-points, bands at 4 k-points, spin-polarised): 84 s on 32 vCPUs (AMD EPYC).", "HSE06 single point, 4 runs (spin-polarised, cell with vacuum): from 2.6 min (40 atoms, 6 k-points) to 22 min (80 atoms, 4 k-points) on 16 vCPUs (AMD EPYC), summing to 47 min.", "HSE06 single point (80 atoms, 6 k-points, spin-polarised, cell with vacuum): 7.5 min on 32 vCPUs (AMD EPYC).", "Together these used 70 vCPU-hours.", "These runs were for 5 cuts of its faces together."]}}